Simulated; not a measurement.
{"formula": "V8GaC4", "space_group": "C2/m", "property": "orbital make-up of the electronic states", "method": {"name": "r²SCAN, with Löwdin's projections of the states", "program": "our DFT code", "known_error": "In our tests on 61 crystals, our DFT code and VASP agreed within 0.05 eV on a centre and 1 point on a share nine times in ten, but another choice of orbitals often changes a share by 10 to 60% of itself, and typically moves a centre by 0.1 eV, or by 0.3 for an early metal's d and 0.7 for a metal's p."}, "notes": ["Our DFT code projects the states on free atoms' orbitals, made orthogonal by Löwdin's method, and our own script averages over energy, so counts and shares are approximate.", "A shell's centre is the mean energy of the middle 80% of its filled states, over all its element's atoms, and its marks are the means around their 10% and 90% points. Its count includes its share of the bonds, so a formally empty shell has one too.", "Energies are from the Fermi level, and states are counted down to −17 eV. A shell may have gaps between its marks, so its centre is a mean and needn't be a level. Weight in a distant band can pull a mark far out, and the centre too.", "Densities of states are of both spins, and are converged to about 5%, except beside narrow peaks and in dips. Those at the Fermi level are averaged over about 0.1 eV, so beside a steep edge they take in its tail.", "The rest of the states lies in shells that aren't named, such as most elements' outer s, or in no orbital, as between the atoms. Most metals' empty p shells aren't projected on, so their neighbours' counts and shares take in part of that weight."], "structure": {"cell": {"a": 13.731, "b": 2.862, "c": 9.438, "beta": 128.69}, "sites": [["V", "4i", 0.0398, 0, 0.7494], ["V", "4i", 0.2953, 0, 0.9233], ["V", "4i", 0.3312, 0, 0.6634], ["V", "4i", 0.381, 0, 0.4177], ["Ga", "2a", 0, 0, 0], ["C", "4i", 0.1453, 0, 0.461], ["C", "4i", 0.3331, 0, 0.1667]], "relaxed_in": "r²SCAN", "starting_structure": "a calculated one from the Alexandria database"}, "values": {"filled_shells": {"V 3d": {"electrons_per_atom": 3.9, "centre_eV": -2.41, "lower_mark_eV": -6.2, "upper_mark_eV": -0.5}, "Ga 4s": {"electrons_per_atom": 1.2, "centre_eV": -6.93, "lower_mark_eV": -8.5, "upper_mark_eV": -4.0}, "Ga 4p": {"electrons_per_atom": 2.6, "centre_eV": -2.92, "lower_mark_eV": -6.5, "upper_mark_eV": -1.2}, "C 2p": {"electrons_per_atom": 3.3, "centre_eV": -4.57, "lower_mark_eV": -6.0, "upper_mark_eV": -3.0}}, "states_at_the_fermi_level_per_eV_per_atom": 0.69, "mean_states_per_eV_per_atom_in_ranges_from_the_fermi_level": {"−1.5 to 0 eV": 0.67, "−0.3 to 0 eV": 0.56, "0 to 0.3 eV": 0.74, "0 to 1.5 eV": 0.78}, "shares_at_the_fermi_level_percent": {"V 3d": 92, "C 2p": 2, "Ga 4p": 1, "the rest": 4}, "states_at_the_fermi_level_per_eV_per_atom_of_its_element": {"V 3d": 1.04, "Ga 4s": 0.009, "Ga 4p": 0.12, "C 2p": 0.053}}, "ground_state": {"method": "r²SCAN", "program": "our DFT code", "energy_above_hull_meV_per_atom": 41, "magnetic_order": "none"}, "notes_on_the_results": {"notes": ["Within 1.5 eV of the Fermi level the density of states, per eV and atom and averaged over about 0.1 eV, is highest (1.15) at the upper end of that range. Within 1.5 eV of the Fermi level it is lowest (0.49) at −1.40 eV."]}, "run_times": {"this_property": ["Our DFT code, r²SCAN single point with density of states (13 atoms, 13×13×13 k-mesh, 24×24×24 k-mesh for the density of states): 3.1 min on 16 vCPUs (AMD EPYC)."]}}